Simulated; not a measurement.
{"formula": "SrFeOSe", "space_group": "Cmc2_1", "property": "electric field gradients and quadrupole couplings", "method": {"name": "r²SCAN", "program": "dft", "known_error": "In our tests on 74 crystals, none a known magnet or with a U, 83 quadrupole couplings lay typically 10% from the measured ones, but small ones can be far off, and in four salts with nearly degenerate d orbitals Fe's Mössbauer splittings were mostly 1.6 to 3 times too large."}, "notes": ["The gradients are for atoms at rest. Vzz is the tensor's principal value of largest size. A coupling is the size of eQVzz/h, for the isotope's tabulated quadrupole moment Q (Stone, IAEA, INDC(NDS)-0833, 2021).", "The gradients are those of the magnetic state, whose order, uneven filling of the orbitals or slight distortion can give a site a gradient or an asymmetry that the structure's symmetry forbids. Where it makes a site's atoms differ, the largest is given. An NQR line leaves out the hyperfine field of that order, which would split it.", "The remaining notes are on the crystal's structure and ground state.", "r²SCAN can choose the wrong magnetic order, or give one to a crystal that really has none.", "r²SCAN puts the magnetic metals Cr, Fe and Co too low in energy beside many of their compounds, so this crystal's energy above the hull may be too high."], "caution": "Some of these results are doubtful; see the notes after them.", "structure": {"cell": {"a": 4.148, "b": 13.103, "c": 6.147}, "sites": [["Sr", "4a", 0, 0.1618, 0], ["Fe", "4a", 0, 0.4524, 0.1195], ["O", "4a", 0, 0.4353, 0.4264], ["Se", "4a", 0, 0.1514, 0.5003]], "relaxed_in": "r²SCAN", "starting_structure": "a calculated one from the Open Quantum Materials Database"}, "values": {"sites": {"Sr": {"Vzz_1e21_V_per_m2": -5.49, "asymmetry": 1.0, "isotope": "87Sr", "quadrupole_coupling_size_MHz": 40.5, "highest_NQR_line_MHz": 6.17}, "Fe": {"Vzz_1e21_V_per_m2": 5.39, "asymmetry": 0.61}, "O": {"Vzz_1e21_V_per_m2": 3.38, "asymmetry": 0.37, "Vzz_axis": "at 35° to its shortest bond (to Fe)", "isotope": "17O", "quadrupole_coupling_size_MHz": 2.09, "highest_NQR_line_MHz": 0.612}, "Se": {"Vzz_1e21_V_per_m2": -6.39, "asymmetry": 0.88}}}, "ground_state": {"method": "r²SCAN", "program": "dft", "energy_above_hull_meV_per_atom": 77, "magnetic_order": "antiferromagnetic"}, "notes_on_the_results": {"notes": ["By Löwdin's projections, O's p orbital along the axis of Vzz holds 1.66 electrons, and the two across it 1.73 each on average. These counts move charge from anions to cations, so they compare only between sites with like neighbours, and to about 0.03 electron. In our tests an imbalance of under 0.2 electron followed the gradient poorly.", "Where the asymmetry is near 1, Vzz's sign and axis say little.", "The remaining notes are on the crystal's structure and ground state.", "Without a U, the gap in r²SCAN of a compound with moments on an open d shell can be several times too narrow."]}, "run_times": {"this_property": ["r²SCAN single point with electric field gradients (8 atoms, 216 k-points, spin-polarised): 77 s on 4 vCPUs (AMD EPYC).", "r²SCAN single point (8 atoms, 216 k-points, spin-polarised): 92 s on 4 vCPUs (AMD EPYC).", "Together these used 11 vCPU-minutes."]}}